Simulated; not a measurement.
{"series": "Ions by the loss of I from AsOₙI, in the gas", "what_changes": "the number of O ligands, n", "about": "These values are gathered from the members' own records, and the series may have further members that aren't given here. A pair of members is compared in the methods that have both. The methods disagree on it if two put it in opposite orders, each by more than any stated margin, and it's otherwise too close to tell if one is within that margin. Signs are counted likewise. A percentage is null where the mean size is within the margin. Agreement between methods doesn't show that they're right.", "quantities": [{"quantity": "the threshold at 0 K of dissociative attachment, with the electron on what is lost, in eV", "methods_and_checks": ["A threshold is the least energy that an electron has to bring for the parts at rest, with no barrier or resonance calculated, and a negative one means that the step gives out energy. Single points in PySCF, in a triple-zeta basis with diffuse functions (quadruple zeta for CCSD(T)), on ωB97X-D3(BJ) structures, with a shared spin–orbit shift and, unless the value is vertical, zero-point energy. A member may never have been made. Each ion has the lowest form that any start reached. Other isomers weren't searched for, and may lie lower. Thresholds of attachment aren't checked against measurements."], "members": [{"member": "e⁻ + AsI → As + I⁻", "ωB97M-V": -0.93, "PBE0-D3(BJ)": -0.75, "r²SCAN-D4": -0.75, "B2GP-PLYP-D3(BJ)": -0.85, "CCSD(T)": -1.03}, {"member": "e⁻ + AsOI → AsO + I⁻", "ωB97M-V": -0.87, "PBE0-D3(BJ)": -0.68, "r²SCAN-D4": -0.67, "B2GP-PLYP-D3(BJ)": -0.75, "CCSD(T)": -0.84}, {"member": "e⁻ + AsO2I → AsO2 + I⁻", "ωB97M-V": -1.52, "PBE0-D3(BJ)": -1.37, "r²SCAN-D4": -1.46, "B2GP-PLYP-D3(BJ)": -1.35, "CCSD(T)": -1.38}], "agreement": {"margin": 0.05, "all methods": {"on_each_member's_sign": {"agree": 3, "disagree": 0}, "on_each_pair's_order": {"agree": 3, "disagree": 0}}, "PBE0-D3(BJ) against ωB97M-V": {"on_each_member's_sign": {"agree": 3, "disagree": 0}, "on_each_pair's_order": {"agree": 3, "disagree": 0}, "mean_difference": 0.173, "mean_absolute_difference_as_percent_of_the_mean_size": 15.7, "mean_absolute_difference_in_changes_between_members_as_percent_of_their_mean_size": 6.2}, "r²SCAN-D4 against ωB97M-V": {"on_each_member's_sign": {"agree": 3, "disagree": 0}, "on_each_pair's_order": {"agree": 3, "disagree": 0}, "mean_difference": 0.147, "mean_absolute_difference_as_percent_of_the_mean_size": 13.3, "mean_absolute_difference_in_changes_between_members_as_percent_of_their_mean_size": 21.5}, "B2GP-PLYP-D3(BJ) against ωB97M-V": {"on_each_member's_sign": {"agree": 3, "disagree": 0}, "on_each_pair's_order": {"agree": 3, "disagree": 0}, "mean_difference": 0.123, "mean_absolute_difference_as_percent_of_the_mean_size": 11.1, "mean_absolute_difference_in_changes_between_members_as_percent_of_their_mean_size": 13.8}, "CCSD(T) against ωB97M-V": {"on_each_member's_sign": {"agree": 3, "disagree": 0}, "on_each_pair's_order": {"agree": 3, "disagree": 0}, "mean_difference": 0.0233, "mean_absolute_difference_as_percent_of_the_mean_size": 8.1, "mean_absolute_difference_in_changes_between_members_as_percent_of_their_mean_size": 36.9}}}, {"quantity": "the threshold at 0 K of dissociative ionisation, in eV", "methods_and_checks": ["A threshold is the least energy that an electron has to bring for the parts at rest, with no barrier or resonance calculated, and a negative one means that the step gives out energy. Single points in PySCF, in a triple-zeta basis with diffuse functions (quadruple zeta for CCSD(T)), on ωB97X-D3(BJ) structures, with a shared spin–orbit shift and, unless the value is vertical, zero-point energy. A member may never have been made. Each ion has the lowest form that any start reached. Other isomers weren't searched for, and may lie lower. The check that follows covers only the members that are marked as within it. On 16 measured thresholds of dissociative ionisation (of halomethanes, three hydrides and three carbonyls), ωB97M-V is off by a mean of 0.25 eV (2.1%), which passes the limit of 3% that was set beforehand, as do its trends."], "members": [{"member": "e⁻ + AsI → As⁺ + I + 2 e⁻", "note": "One determinant may give only part of the spin–orbit lowering of the free As⁺, so thresholds that produce it may be too high.", "ωB97M-V": 11.61, "PBE0-D3(BJ)": 12.04, "r²SCAN-D4": 12.23, "B2GP-PLYP-D3(BJ)": 11.75, "CCSD(T)": 11.71}, {"member": "e⁻ + AsOI → AsO⁺ + I + 2 e⁻", "ωB97M-V": 10.38, "PBE0-D3(BJ)": 10.78, "r²SCAN-D4": 10.84, "B2GP-PLYP-D3(BJ)": 10.43, "CCSD(T)": 10.37}, {"member": "e⁻ + AsO2I → AsO2⁺ + I + 2 e⁻", "ωB97M-V": 11.89, "PBE0-D3(BJ)": 12.31, "r²SCAN-D4": 12.4, "B2GP-PLYP-D3(BJ)": 12.31, "CCSD(T)": 12.22}], "agreement": {"margin": 0.05, "all methods": {"on_each_member's_sign": {"agree": 3, "disagree": 0}, "on_each_pair's_order": {"agree": 3, "disagree": 0}}, "PBE0-D3(BJ) against ωB97M-V": {"on_each_member's_sign": {"agree": 3, "disagree": 0}, "on_each_pair's_order": {"agree": 3, "disagree": 0}, "mean_difference": 0.417, "mean_absolute_difference_as_percent_of_the_mean_size": 3.7, "mean_absolute_difference_in_changes_between_members_as_percent_of_their_mean_size": 2.0}, "r²SCAN-D4 against ωB97M-V": {"on_each_member's_sign": {"agree": 3, "disagree": 0}, "on_each_pair's_order": {"agree": 3, "disagree": 0}, "mean_difference": 0.53, "mean_absolute_difference_as_percent_of_the_mean_size": 4.7, "mean_absolute_difference_in_changes_between_members_as_percent_of_their_mean_size": 10.6}, "B2GP-PLYP-D3(BJ) against ωB97M-V": {"on_each_member's_sign": {"agree": 3, "disagree": 0}, "on_each_pair's_order": {"agree": 3, "disagree": 0}, "mean_difference": 0.203, "mean_absolute_difference_as_percent_of_the_mean_size": 1.8, "mean_absolute_difference_in_changes_between_members_as_percent_of_their_mean_size": 24.5}, "CCSD(T) against ωB97M-V": {"on_each_member's_sign": {"agree": 3, "disagree": 0}, "on_each_pair's_order": {"agree": 3, "disagree": 0}, "mean_difference": 0.14, "mean_absolute_difference_as_percent_of_the_mean_size": 1.3, "mean_absolute_difference_in_changes_between_members_as_percent_of_their_mean_size": 22.5}}}, {"quantity": "the threshold at 0 K of dissociative attachment, with the electron on what remains, in eV", "methods_and_checks": ["A threshold is the least energy that an electron has to bring for the parts at rest, with no barrier or resonance calculated, and a negative one means that the step gives out energy. Single points in PySCF, in a triple-zeta basis with diffuse functions (quadruple zeta for CCSD(T)), on ωB97X-D3(BJ) structures, with a shared spin–orbit shift and, unless the value is vertical, zero-point energy. A member may never have been made. Each ion has the lowest form that any start reached. Other isomers weren't searched for, and may lie lower. Thresholds of attachment aren't checked against measurements."], "members": [{"member": "e⁻ + AsI → As⁻ + I", "ωB97M-V": 1.2, "PBE0-D3(BJ)": 1.43, "r²SCAN-D4": 1.4, "B2GP-PLYP-D3(BJ)": 1.36, "CCSD(T)": 1.2}, {"member": "e⁻ + AsOI → AsO⁻ + I", "ωB97M-V": 0.77, "PBE0-D3(BJ)": 0.87, "r²SCAN-D4": 0.86, "B2GP-PLYP-D3(BJ)": 0.93, "CCSD(T)": 0.86}, {"member": "e⁻ + AsO2I → AsO2⁻ + I", "ωB97M-V": -2.15, "PBE0-D3(BJ)": -1.79, "r²SCAN-D4": -1.74, "B2GP-PLYP-D3(BJ)": -1.95, "CCSD(T)": -1.99}], "agreement": {"margin": 0.05, "all methods": {"on_each_member's_sign": {"agree": 3, "disagree": 0}, "on_each_pair's_order": {"agree": 3, "disagree": 0}}, "PBE0-D3(BJ) against ωB97M-V": {"on_each_member's_sign": {"agree": 3, "disagree": 0}, "on_each_pair's_order": {"agree": 3, "disagree": 0}, "mean_difference": 0.23, "mean_absolute_difference_as_percent_of_the_mean_size": 16.7, "mean_absolute_difference_in_changes_between_members_as_percent_of_their_mean_size": 7.8}, "r²SCAN-D4 against ωB97M-V": {"on_each_member's_sign": {"agree": 3, "disagree": 0}, "on_each_pair's_order": {"agree": 3, "disagree": 0}, "mean_difference": 0.233, "mean_absolute_difference_as_percent_of_the_mean_size": 17.0, "mean_absolute_difference_in_changes_between_members_as_percent_of_their_mean_size": 9.6}, "B2GP-PLYP-D3(BJ) against ωB97M-V": {"on_each_member's_sign": {"agree": 3, "disagree": 0}, "on_each_pair's_order": {"agree": 3, "disagree": 0}, "mean_difference": 0.173, "mean_absolute_difference_as_percent_of_the_mean_size": 12.6, "mean_absolute_difference_in_changes_between_members_as_percent_of_their_mean_size": 1.2}, "CCSD(T) against ωB97M-V": {"on_each_member's_sign": {"agree": 3, "disagree": 0}, "on_each_pair's_order": {"agree": 3, "disagree": 0}, "mean_difference": 0.0833, "mean_absolute_difference_as_percent_of_the_mean_size": 6.1, "mean_absolute_difference_in_changes_between_members_as_percent_of_their_mean_size": 4.8}}}]}